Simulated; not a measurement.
{"formula": "La2PdO4", "space_group": "Cmce", "property": "Bader charges", "method": {"name": "r²SCAN, with Bader's analysis of the density", "program": "our DFT code", "known_error": "In our tests on over 100 crystals, our DFT code's and VASP's mean charges of an element differed by 0.01 e in the median, and by about 0.3 e at most, in perchlorates, where our DFT code's match a calculation with all the electrons."}, "notes": ["Sites are numbered by element in the order of the structure's list, and are given only where an element's atoms differ by 0.05 e or more.", "A Bader charge is not an oxidation state: in a salt it's usually smaller, and in an alloy it also counts how the atoms share the space.", "Our own script averages the atoms' charges, and gives any maximum of the density on a bond between two like atoms of a non-metal or metalloid to those atoms."], "caution": "The crystal's structure or ground state is in some doubt; see the notes after the results.", "values": {"mean_charges_e": {"La": 2.11, "Pd": 0.78, "O": -1.25}, "charges_of_unlike_sites_e": {"O1": -1.36, "O2": -1.14}, "mean_basin_volumes_Å3": {"La": 18.1, "Pd": 17.8, "O": 12.9}}, "structure": {"cell": {"a": 12.873, "b": 5.731, "c": 5.729}, "sites": [["La", "8d", 0.3472, 0, 0], ["Pd", "4a", 0, 0, 0], ["O", "8e", 0.25, 0.2426, 0.25], ["O", "8f", 0, 0.2038, 0.7038]], "relaxed_in": "r²SCAN", "starting_structure": "a calculated one from the Alexandria database"}, "ground_state": {"method": "r²SCAN", "program": "our DFT code", "energy_above_hull_meV_per_atom": 24, "magnetic_order": "none"}, "notes_on_the_results": {"notes": ["The remaining notes are on the crystal's structure and ground state.", "In r²SCAN, a gap as narrow as this crystal's is often half the real one, or less."]}, "run_times": {"this_property": ["Our DFT code, r²SCAN single point with Bader charges (14 atoms, 200 k-points): 13 s on 4 vCPUs (AMD EPYC)."]}}